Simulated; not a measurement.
{"material": "amorphous Zn₅₃In₂₂Ga₁₆Sn₉ oxide", "nominal_atomic_percent": {"Ga": 7.02, "In": 9.65, "O": 56.14, "Sn": 3.95, "Zn": 23.25}, "how_its_cells_were_made": "The learned potential PET-MAD-S 1.6 cooled 6 melts of about 100 atoms (starting temperature 2900 to 3500 K) at 66 to 660 K/ps, with its pressure corrected to DFT's, to 45% of their starting temperature, and then to 300 K in a few ps. VASP, in r²SCAN+rVV10 without spin, then relaxed each glass's atoms and volume at 0 K. Springs kept the hot anions from pairing. So fast a quench leaves more disorder than a real glass has, and the composition may really crystallise or unmix.", "cell": "Number 3 of 6. One cell's values scatter about the glass's.", "atoms_in_the_cell": {"Ga": 7, "In": 11, "O": 59, "Sn": 4, "Zn": 24}, "structure": {"method": "A learned potential's quench, last relaxed in r²SCAN+rVV10 by our DFT code.", "cubic_cell_side_angstrom": 10.848, "positions_angstrom": {"Ga": [[8.7, 4.57, 4.51], [7.33, 2.03, 6.27], [9.17, 10.11, 5.93], [6.57, 0.45, 2.29], [3.95, 5.69, 8.27], [6.8, 10.27, 8.04], [5.42, 1.41, 10.5]], "In": [[1.89, 8.13, 7.5], [4.55, 8.9, 2.39], [6.97, 4.24, 9.25], [3.09, 5.06, 2.67], [1.54, 10.77, 4.72], [5.41, 4.47, 5.88], [3.84, 10.68, 7.0], [0.99, 5.56, 10.0], [3.69, 7.25, 5.05], [6.55, 6.42, 2.8], [7.42, 9.15, 0.21]], "O": [[6.2, 3.35, 7.5], [5.29, 0.42, 8.86], [9.66, 5.72, 5.61], [8.26, 0.69, 5.21], [0.14, 10.07, 6.16], [5.95, 10.72, 0.64], [0.69, 3.66, 6.65], [5.63, 10.34, 3.57], [2.62, 10.25, 2.92], [2.84, 1.4, 8.17], [8.65, 6.79, 2.41], [6.34, 8.81, 9.19], [7.83, 6.16, 8.0], [8.44, 9.2, 7.45], [5.9, 2.46, 5.09], [10.55, 5.96, 8.36], [3.08, 7.32, 2.94], [1.15, 5.02, 3.55], [9.49, 3.65, 3.16], [8.61, 3.37, 5.97], [5.53, 7.71, 4.14], [7.17, 2.25, 10.37], [1.4, 3.52, 9.79], [7.55, 1.98, 2.61], [2.58, 6.66, 9.0], [3.59, 4.16, 7.38], [1.92, 6.54, 6.13], [8.48, 8.82, 4.74], [0.12, 8.53, 8.53], [4.89, 6.53, 6.82], [4.84, 3.24, 10.1], [5.2, 4.84, 2.27], [3.52, 1.17, 0.13], [0.69, 10.55, 10.27], [10.68, 9.49, 1.76], [3.09, 5.27, 0.54], [5.4, 5.81, 9.42], [8.96, 3.63, 8.85], [3.72, 4.95, 4.71], [9.02, 7.74, 10.39], [3.58, 8.93, 0.53], [7.72, 1.01, 7.78], [2.84, 9.09, 5.81], [8.76, 10.54, 10.07], [10.45, 4.97, 0.68], [1.09, 7.22, 0.61], [7.37, 4.8, 0.47], [4.87, 1.78, 2.48], [0.23, 1.31, 3.79], [9.73, 2.03, 0.46], [5.78, 9.98, 6.52], [6.92, 4.97, 4.32], [2.01, 2.92, 1.86], [0.18, 7.66, 3.49], [10.46, 1.42, 8.23], [6.12, 7.83, 1.32], [3.14, 1.07, 5.42], [8.1, 10.01, 2.08], [3.08, 9.49, 8.58]], "Sn": [[9.8, 4.44, 7.23], [8.84, 1.62, 9.39], [9.22, 7.54, 8.38], [9.3, 8.63, 2.96]], "Zn": [[0.17, 6.09, 2.16], [1.6, 8.63, 2.35], [0.44, 6.42, 4.91], [2.24, 4.53, 5.98], [4.66, 1.09, 4.32], [0.63, 3.14, 3.41], [6.54, 9.22, 4.92], [10.07, 0.16, 0.78], [4.61, 9.53, 9.89], [6.2, 7.2, 8.13], [8.79, 6.06, 0.52], [3.08, 7.18, 0.16], [0.2, 8.72, 10.66], [4.41, 2.57, 8.21], [9.16, 1.67, 3.79], [8.24, 3.16, 1.21], [5.17, 4.99, 0.35], [3.02, 3.14, 0.0], [3.03, 1.12, 2.01], [2.42, 0.21, 9.75], [6.02, 3.24, 3.15], [10.79, 10.45, 8.36], [0.41, 3.12, 0.64], [1.25, 2.46, 8.08]]}}, "density": {"method": "The volume that VASP's r²SCAN+rVV10 gave after the learned potential's quench.", "known_error": "It was 4% from the measured density (root mean square) in 45 oxide glasses and dense films.", "g_per_cm3": 6.16}, "thermal_conductivity": {"method": "Calculated by the harmonic theory of Allen and Feldman, in r²SCAN+rVV10 without spin, by our plane-wave PAW DFT code. That relaxed the cell's atoms again at its volume, to 0.003 eV/Å, and found its force constants by perturbation theory, at 500 eV and Γ. They were interpolated to 4×4×4 wavevectors, with the long-ranged forces of the Born charges. A mode's diffusivity sums its couplings to the others by the heat flux, and we gave that sum's delta function a Gaussian's standard deviation of 0.94 meV, which is four spacings of the lower half of the modes. The modes have Bose–Einstein statistics, and the structure is frozen at every temperature. Anharmonicity, the long free paths of sound waves, any electrons' heat and a film's interfaces are left out.", "known_error": "It usually reads low, and it failed its check on films. For about 55 bulk oxide glasses at room temperature, it gave a median 0.8 of the measured value, and 0.65 to 1.1 for eight in ten. About a quarter of those were measured as diffusivities, which we multiplied by our own heat capacities. For 19 oxide and nitride films the median was 0.8 too, but that range was 0.5 to 1.6, and it predicted the changes between one laboratory's films no better than assuming none. In–Zn and In–Ga–Zn oxides read 0.45 to 0.75, and no oxide of Hf or Zr could be checked. Other temperatures are nearly unchecked, and the cold values can be much lower still, as Si₃N₄'s was at 100 K.", "at_300_k_w_per_m_k": 0.798, "along_x_y_and_z_at_300_k_w_per_m_k": [0.833, 0.796, 0.764], "by_temperature_w_per_m_k": {"100 K": 0.452, "150 K": 0.592, "200 K": 0.687, "250 K": 0.752, "300 K": 0.798, "400 K": 0.852, "500 K": 0.881, "600 K": 0.899}}, "dielectric_response": {"method": "Perturbation theory in r²SCAN+rVV10 by our DFT code, on a shifted 2×2×2 mesh, with the ions' part from the harmonic modes at Γ. One soft mode can dominate that part in a cell.", "known_error": "These weren't themselves checked against measurements. In 356 oxide cells both constants were a median 2% above those of a method in VASP, whose static constant erred by about 25% against measured oxides. That one was 1.6 to 1.8 times too high for five of nine films with much La or Zr, and only 0.4 to 0.6 of the four highest measured constants, those of Nb₂O₅, SrTa₂O₆, LaLuO₃ and a bismuth borate.", "electronic_dielectric_constant": 4.32, "static_dielectric_constant": 13.5, "mean_born_charges_e": {"Ga": 2.97, "In": 3.25, "O": -2.09, "Sn": 3.87, "Zn": 2.14}}, "notes_on_the_results": {"remarks": ["2 of the 6 melts showed Bragg peaks at first, and ended amorphous only when cooled again, faster."]}, "run_times": ["r²SCAN+rVV10 relaxation, perturbation theory with a field and Allen–Feldman sums in our DFT code (105 atoms): 727 s on 16 vCPUs (AMD EPYC)."]}